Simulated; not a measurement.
{"formula": "ZrPd2Pt5", "space_group": "I4/mmm", "property": "optical response and colour of a metal", "method": {"name": "r²SCAN", "program": "dft", "known_error": "In our tests on 21 metals, its reflectance near 633 nm missed the measured one by 4 percentage points in the median, but by 19 to 28 in copper, TiN and AuAl₂, and in an earlier test by 38 in VN."}, "notes": ["The spectrum is that of independent particles, without local fields or spin–orbit coupling. The free electrons' damping isn't calculated, but taken as 0.1 eV. The transitions between bands are smeared by 0.1 eV, and their lifetimes, which would smooth peaks and dips, are left out.", "A reflectance is a flat surface's at normal incidence, and the colour is that of its mirror reflection in daylight. They and ε are means over polarisations. The film is free-standing and has that mean ε, and the sunlight is AM1.5G. The sphere is far smaller than the wavelength, and a value for a range is a mean over photon energy.", "The lowest plasmon is taken as the first energy at which ε₁ rises through zero with an ε₂ under 2, or under 5 if that zero is sharp."], "structure": {"cell": {"a": 3.989, "c": 15.823}, "sites": [["Zr", "2a", 0, 0, 0], ["Pd", "4e", 0, 0, 0.2535], ["Pt", "2b", 0, 0, 0.5], ["Pt", "8g", 0, 0.5, 0.1245]], "relaxed_in": "r²SCAN", "starting_structure": "a guess, made by putting other elements into another crystal's structure, and relaxing or resizing it with learned potentials"}, "values": {"unscreened_plasma_energy_of_free_electrons_eV": 4.01, "least_unscreened_plasma_energy_over_polarisations_eV": 2.95, "polarisation_of_plasmon_and_onset": "across c", "lowest_plasmon_eV": null, "interband_onset_eV": null, "reflectance_percent": {"450 nm": 55, "550 nm": 65, "633 nm": 70, "650 nm": 70}, "permittivity_at_633_nm": {"ε1": -15, "ε2": 32}, "interband_ε2": {"0.5 eV": 73, "0.75 eV": 71, "1 eV": 57, "1.25 eV": 57, "1.5 eV": 43, "2 eV": 30, "3 eV": 16, "5 eV": 7.7}, "plasmonic_quality_−ε1/ε2_at_633_nm": 0.45, "colour_CIELAB": {"L*": 85, "a*": 1, "b*": 9, "C*": 9}, "sunlight_absorbed_by_an_opaque_piece_percent": 33, "daylight_through_a_10_nm_film_percent": 18, "width_of_hyperbolic_range_eV": 0.0, "absorption_of_a_small_sphere_in_water_um2_per_um3": {"400 to 700 nm": 13, "700 to 1350 nm": 3.0}, "mean_interband_ε2_from_800_to_2500_nm": 59}, "ground_state": {"method": "r²SCAN", "program": "dft", "energy_above_hull_meV_per_atom": 0, "magnetic_order": "none"}, "notes_on_the_results": {"notes": ["The free electrons' plasma energy is 4.01 eV (4.4 across c and 3.0 along c). The plasmon is given for light polarised across c, where the crystal conducts best. That polarisation's ε₁ first rises through zero at 8.17 eV, but with an ε₂ of 3.4 that is too damped to count as a plasmon. With such a loss a zero counts only if its width is under a fifth of its energy, and this one's width is 2.95 eV. That polarisation has no plasmon up to 24 eV.", "For light polarised across c, the ε₂ of the transitions between bands is already over 1 at 0.3 eV, the lowest energy that is looked at, so no onset is given.", "The absorption of a small sphere of it in water has no strong, clear peak between 0.5 and 5 eV, but rises to 68 μm² per μm³ by 5 eV. The sphere's plasmon needs ε₁ near −3.5 and a small ε₂.", "From 0.50 eV to 1.52 eV, ε₁ is negative for one polarisation and positive for another. But to count as hyperbolic it has to be larger in size than ε₂ in both, and no such range is 0.05 eV wide. Within that stretch it comes nearest at 0.64 eV, where ε is −22 + 74i across c and 23 + 78i along c."]}, "run_times": {"this_property": ["r²SCAN single point with independent-particle optics (8 atoms, 512 k-points, 79 empty bands, k·p interpolation between the k-points): 22 min on 4 vCPUs (AMD EPYC)."]}}